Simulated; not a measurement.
{"series": "K through openings in monolayer 1H-MoTe₂", "what_changes": "the opening", "about": "These values are gathered from the members' own records, and the series may have further members that aren't given here. A pair of members is compared in the methods that have both. The methods disagree on it if two put it in opposite orders, each by more than any stated margin, and it's otherwise too close to tell if one is within that margin. Signs are counted likewise. A percentage is null where the mean size is within the margin. Agreement between methods doesn't show that they're right.", "quantities": [{"quantity": "the barrier for one neutral atom to pass through, from where it lands on the upper face (0 where it falls into the opening; a low one can hide a deep trap, as it leaves out the energy to get away), in eV", "methods_and_checks": ["Plane-wave PAW DFT in our DFT code, on a neutral, free-standing sheet. r²SCAN+rVV10 (in TaS₂ and NbS₂, rev-vdW-DF2) relaxed the minima and paths, which the learned potential PET-MAD-S 1.6 proposed, and the other functionals are single points at its structures. The barriers are unchecked, as we found no measured one for a metal's passage through a known opening. Against related measurements, mostly on supported sheets or bulk crystals, r²SCAN+rVV10 missed two of our marks. Taking a top under the free atom's energy plus 0.3 eV as passable, it gave 4 of 5 reported outcomes (3 of them inferred with DFT's help), but not the only one that was blocked, Au at bilayer silica. For K on graphene it gave a binding 46% (0.46 eV) stronger, and a height just over 7% lower, than those on graphite, against marks of 25% and 7%. It met our marks on 6 bond lengths in graphene's holes (1.2% off on average; 4 are EXAFS fits of N-doped carbon powders) and on adatoms' sites and magnetism (5 of 6 right, but not Co's site). The search can miss a lower path or minimum. A second one, with other random starts and twice the effort, moved 5 of 58 random cases' barriers by over 0.1 eV: one down by 0.4 eV (53%), and four up by 8 to 14%. Another learned potential led DFT to a barrier over 0.1 eV lower in 2 of 27 (by 4 to 5%), and to such a deeper minimum in 1 of 28 (by 7% of its binding). Cells about twice as large moved 10 barriers by 0.05 eV on average (1.5% of their mean, but 45% of the smallest), and their binding energies by up to 7%, though the cases that depend most on the k-mesh weren't among them. In 4 cases VASP, on the same structures, differed by up to 0.02 eV in the barrier (at most 8%) and up to 0.13 eV in the binding energy (29% of that one)."], "members": [{"member": "O in place of one Te of the upper face", "r²SCAN+rVV10": 5.33, "HSE06+rVV10": 5.01, "rev-vdW-DF2": 5.21, "RPBE": 5.12}, {"member": "no defect", "r²SCAN+rVV10": 5.5, "HSE06+rVV10": 5.15, "rev-vdW-DF2": 5.37, "RPBE": 5.59}, {"member": "one Mo vacancy", "note": "In r²SCAN+rVV10 the cell's moment is 5 μB at the upper landing and 1 at the top, so the barrier assumes that the spin changes freely on the way.", "r²SCAN+rVV10": 2.89, "HSE06+rVV10": 2.7, "rev-vdW-DF2": 2.61, "RPBE": 2.82}, {"member": "one Te vacancy in the upper face", "r²SCAN+rVV10": 5.58, "HSE06+rVV10": 5.27, "rev-vdW-DF2": 5.45, "RPBE": 5.56}, {"member": "two Te vacancies, one in each face and as close as they can be", "note": "The highest hop stays outside the sheet, on one face, so the crossing itself is easier than the barrier.", "r²SCAN+rVV10": 2.72, "HSE06+rVV10": 2.36, "rev-vdW-DF2": 2.85, "RPBE": 2.74}], "agreement": {"margin": 0.1, "all methods": {"on_each_member's_sign": {"agree": 5, "disagree": 0}, "on_each_pair's_order": {"agree": 8, "disagree": 1, "too_close_to_tell": 1}}, "HSE06+rVV10 against r²SCAN+rVV10": {"on_each_member's_sign": {"agree": 5, "disagree": 0}, "on_each_pair's_order": {"agree": 9, "disagree": 0, "too_close_to_tell": 1}, "mean_difference": -0.306, "mean_absolute_difference_as_percent_of_the_mean_size": 6.9, "mean_absolute_difference_in_changes_between_members_as_percent_of_their_mean_size": 4.6}, "rev-vdW-DF2 against r²SCAN+rVV10": {"on_each_member's_sign": {"agree": 5, "disagree": 0}, "on_each_pair's_order": {"agree": 8, "disagree": 1, "too_close_to_tell": 1}, "mean_difference": -0.106, "mean_absolute_difference_as_percent_of_the_mean_size": 3.6, "mean_absolute_difference_in_changes_between_members_as_percent_of_their_mean_size": 10.0}, "RPBE against r²SCAN+rVV10": {"on_each_member's_sign": {"agree": 5, "disagree": 0}, "on_each_pair's_order": {"agree": 8, "disagree": 0, "too_close_to_tell": 2}, "mean_difference": -0.038, "mean_absolute_difference_as_percent_of_the_mean_size": 1.9, "mean_absolute_difference_in_changes_between_members_as_percent_of_their_mean_size": 8.3}}}, {"quantity": "the atom's binding energy in the deepest minimum that was found at the opening with the sheet's atoms in their places, from the free atom (positive where it binds), in eV", "methods_and_checks": ["Plane-wave PAW DFT in our DFT code, on a neutral, free-standing sheet. r²SCAN+rVV10 (in TaS₂ and NbS₂, rev-vdW-DF2) relaxed the minima and paths, which the learned potential PET-MAD-S 1.6 proposed, and the other functionals are single points at its structures. The barriers are unchecked, as we found no measured one for a metal's passage through a known opening. Against related measurements, mostly on supported sheets or bulk crystals, r²SCAN+rVV10 missed two of our marks. Taking a top under the free atom's energy plus 0.3 eV as passable, it gave 4 of 5 reported outcomes (3 of them inferred with DFT's help), but not the only one that was blocked, Au at bilayer silica. For K on graphene it gave a binding 46% (0.46 eV) stronger, and a height just over 7% lower, than those on graphite, against marks of 25% and 7%. It met our marks on 6 bond lengths in graphene's holes (1.2% off on average; 4 are EXAFS fits of N-doped carbon powders) and on adatoms' sites and magnetism (5 of 6 right, but not Co's site). The search can miss a lower path or minimum. A second one, with other random starts and twice the effort, moved 5 of 58 random cases' barriers by over 0.1 eV: one down by 0.4 eV (53%), and four up by 8 to 14%. Another learned potential led DFT to a barrier over 0.1 eV lower in 2 of 27 (by 4 to 5%), and to such a deeper minimum in 1 of 28 (by 7% of its binding). Cells about twice as large moved 10 barriers by 0.05 eV on average (1.5% of their mean, but 45% of the smallest), and their binding energies by up to 7%, though the cases that depend most on the k-mesh weren't among them. In 4 cases VASP, on the same structures, differed by up to 0.02 eV in the barrier (at most 8%) and up to 0.13 eV in the binding energy (29% of that one)."], "members": [{"member": "O in place of one Te of the upper face", "r²SCAN+rVV10": 2.38, "HSE06+rVV10": 2.53, "rev-vdW-DF2": 1.98, "RPBE": 1.49}, {"member": "no defect", "r²SCAN+rVV10": 1.51, "HSE06+rVV10": 1.56, "rev-vdW-DF2": 1.2, "RPBE": 0.82}, {"member": "one Mo vacancy", "r²SCAN+rVV10": 2.47, "HSE06+rVV10": 2.43, "rev-vdW-DF2": 2.13, "RPBE": 1.84}, {"member": "one Te vacancy in the upper face", "r²SCAN+rVV10": 2.67, "HSE06+rVV10": 2.85, "rev-vdW-DF2": 2.23, "RPBE": 1.86}, {"member": "two Te vacancies, one in each face and as close as they can be", "r²SCAN+rVV10": 2.49, "HSE06+rVV10": 2.62, "rev-vdW-DF2": 2.12, "RPBE": 1.74}], "agreement": {"margin": 0.1, "all methods": {"on_each_member's_sign": {"agree": 5, "disagree": 0}, "on_each_pair's_order": {"agree": 6, "disagree": 0, "too_close_to_tell": 4}}, "HSE06+rVV10 against r²SCAN+rVV10": {"on_each_member's_sign": {"agree": 5, "disagree": 0}, "on_each_pair's_order": {"agree": 7, "disagree": 0, "too_close_to_tell": 3}, "mean_difference": 0.094, "mean_absolute_difference_as_percent_of_the_mean_size": 4.8, "mean_absolute_difference_in_changes_between_members_as_percent_of_their_mean_size": 22.2}, "rev-vdW-DF2 against r²SCAN+rVV10": {"on_each_member's_sign": {"agree": 5, "disagree": 0}, "on_each_pair's_order": {"agree": 7, "disagree": 0, "too_close_to_tell": 3}, "mean_difference": -0.372, "mean_absolute_difference_as_percent_of_the_mean_size": 16.1, "mean_absolute_difference_in_changes_between_members_as_percent_of_their_mean_size": 13.2}, "RPBE against r²SCAN+rVV10": {"on_each_member's_sign": {"agree": 5, "disagree": 0}, "on_each_pair's_order": {"agree": 7, "disagree": 0, "too_close_to_tell": 3}, "mean_difference": -0.754, "mean_absolute_difference_as_percent_of_the_mean_size": 32.7, "mean_absolute_difference_in_changes_between_members_as_percent_of_their_mean_size": 26.3}}}]}